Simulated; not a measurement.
{"formula": "Ba2LaIn3", "space_group": "Cmmm", "property": "electric field gradients and quadrupole couplings", "method": {"name": "r²SCAN", "program": "dft", "known_error": "In our tests on 74 crystals, 83 quadrupole couplings of various elements lay typically 10% from the measured ones, and within 25% four times in five, though small ones can be far off."}, "notes": ["The gradients are for atoms at rest. Vzz is the tensor's principal value of largest size. A coupling is the size of eQVzz/h, for the isotope's tabulated quadrupole moment Q (Stone, IAEA, INDC(NDS)-0833, 2021). A site's number counts its element's sites in the structure's order.", "Spin–orbit coupling is left out, which can move the gradients at and beside In. In our tests it moved some heavy elements' by next to nothing, and Bi's in Bi₂Se₃ by over half."], "caution": "Some of these results are doubtful; see the notes after them.", "structure": {"cell": {"a": 5.899, "b": 17.948, "c": 8.165}, "sites": [["Ba", "2a", 0, 0, 0], ["Ba", "2d", 0, 0, 0.5], ["Ba", "4i", 0, 0.3332, 0], ["La", "4j", 0, 0.3459, 0.5], ["In", "4l", 0, 0.5, 0.2557], ["In", "8n", 0, 0.1791, 0.2939]], "relaxed_in": "r²SCAN", "starting_structure": "a calculated one from the Alexandria database"}, "values": {"sites": {"Ba1": {"Vzz_1e21_V_per_m2": -5.64, "asymmetry": 0.33, "isotope": "137Ba", "quadrupole_coupling_size_MHz": 32.2, "highest_NQR_line_MHz": 16.4}, "Ba2": {"Vzz_1e21_V_per_m2": 7.0, "asymmetry": 0.44, "isotope": "137Ba", "quadrupole_coupling_size_MHz": 39.9, "highest_NQR_line_MHz": 20.6}, "Ba3": {"Vzz_1e21_V_per_m2": -5.23, "asymmetry": 0.76, "isotope": "137Ba", "quadrupole_coupling_size_MHz": 29.9, "highest_NQR_line_MHz": 16.3}, "La": {"Vzz_1e21_V_per_m2": -4.27, "asymmetry": 0.6, "isotope": "139La", "quadrupole_coupling_size_MHz": 21.3, "highest_NQR_line_MHz": 4.39}, "In1": {"Vzz_1e21_V_per_m2": -6.7, "asymmetry": 0.11, "Vzz_axis": "along b", "isotope": "115In", "quadrupole_coupling_size_MHz": 125, "highest_NQR_line_MHz": 20.8}, "In2": {"Vzz_1e21_V_per_m2": 1.76, "asymmetry": 0.0, "Vzz_axis": "at 75° to its shortest bond (to In)", "isotope": "115In", "quadrupole_coupling_size_MHz": 32.8, "highest_NQR_line_MHz": 5.46}}}, "ground_state": {"method": "r²SCAN", "program": "dft", "energy_above_hull_meV_per_atom": 54, "magnetic_order": "none"}, "notes_on_the_results": {"notes": ["At In1, a coarser mesh of k-points changes the gradient by 5%.", "By Löwdin's projections, In1's p orbital along the axis of Vzz holds 0.78 electrons, and the two across it 0.68 each on average; In2's p orbital along the axis of Vzz holds 0.68 electrons, and the two across it 0.70 each on average. These counts move charge from anions to cations, so they compare only between sites with like neighbours, and to about 0.03 electron. In our tests an imbalance of under 0.2 electron followed the gradient poorly.", "At Ba1, Ba2, Ba3 and La, a coarser mesh of k-points may change the gradient by up to a quarter, or by 0.04 × 10²¹ V/m² where it is small."]}, "run_times": {"this_property": ["r²SCAN single point with electric field gradients (12 atoms, 432 k-points): 28 s on 16 vCPUs (AMD EPYC).", "r²SCAN single point with electric field gradients (12 atoms, 192 k-points): 42 s on 4 vCPUs (AMD EPYC).", "r²SCAN single point (12 atoms, 192 k-points): 59 s on 4 vCPUs (AMD EPYC).", "Together these used 14 vCPU-minutes."]}}